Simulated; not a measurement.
{"formula": "Ti3Ir", "space_group": "Pm-3n", "property": "pair of antisites", "of": {"defect": "Ir and Ti on each other's sites", "charge": 0}, "method": {"name": "r²SCAN supercell, relaxed in a fixed cell", "program": "dft", "known_error": "It wasn't checked against measurement; in seven tests a larger cell changed it by up to 0.34 eV, and may change it by more where the two atoms aren't neighbours or leave their sites."}, "notes": ["Two nearby atoms of unlike elements, from among Ir and Ti, were exchanged in a ferrimagnetic supercell of 64 atoms that repeats every 10.0 Å, and all atoms were relaxed in the fixed cell.", "The values leave out spin–orbit coupling."], "caution": "The crystal's structure or ground state is in some doubt; see the notes after the results.", "values": {"energy_to_exchange_two_nearby_atoms_eV": 1.27}, "structure": {"cell": {"a": 5.004}, "sites": [["Ti", "6c", 0.25, 0, 0.5], ["Ir", "2a", 0, 0, 0]], "relaxed_in": "r²SCAN", "starting_structure": "a measured one from the Crystallography Open Database"}, "ground_state": {"method": "r²SCAN", "program": "dft", "energy_above_hull_meV_per_atom": 0, "magnetic_order": "ferrimagnetic", "kind_of_order_is_decided_in_this_method": false}, "notes_on_the_results": {"notes": ["The cheapest pair is Ir–Ti (2.80 Å), whose exchange takes 1.27 eV.", "The mean distance to the atoms that were nearest to each site goes from 2.80 to 2.86 Å with Ti on Ir's site and from 2.70 to 2.70 Å with Ir on Ti's site.", "The exchanged atoms' moments: Ti −0.1 μB, against −0.3 on its own site. Each is counted in a sphere whose size follows the atom's shortest bond, so part of a change can come from that. It changes the crystal's net moment by −1.06 μB.", "A learned potential (PET-OMat) gave DFT its first guesses, and found no other low minimum by pushing the atoms around this pair, leaving aside any in which it goes back. Also relaxed: another Ir–Ti (2.80 Å), at the same energy.", "The remaining notes are on the crystal's structure and ground state.", "The magnetic order is undecided, since the lowest states are too close to rank with confidence. DFT often gives a metal weak moments that the real one lacks, so this one's may not be real."]}, "run_times": {"this_property": ["The learned potential PET-OMat, relaxations of a supercell with an antisite pair (64 atoms, 2 defect positions): 20 s on 16 vCPUs (Intel Xeon).", "r²SCAN relaxation in a fixed cell, 4 runs (64 atoms, 3×3×3 k-mesh, spin-polarised): from 18 min (4 steps) to 34 min (6 steps) on 16 vCPUs (AMD EPYC), summing to 1.8 h.", "r²SCAN single point, 9 runs (spin-polarised): from 19 s (8 atoms, 1,024 k-points) to 17 min (64 atoms, 3×3×3 k-mesh) on 16 vCPUs, summing to 75 min.", "r²SCAN single point (8 atoms, 6×6×6 k-mesh, spin-polarised): 32 s on 4 vCPUs (AMD EPYC).", "r²SCAN single point, 3 runs (64 atoms, 128 k-points, spin-polarised): 21 to 27 min each on 32 vCPUs, summing to 74 min.", "Together these used 89 vCPU-hours.", "Its runs, timed or not, include those on the perfect crystal."]}}